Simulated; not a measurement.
{"property": "core-level binding energies and their shifts (XPS)", "molecule": "borazine", "molecule_name": "borazine", "structure_from": "One conformer of a single free molecule, which r²SCAN+rVV10 in our DFT code relaxed from the learned potential OrbMol's. Some such vapours are largely dimers, and some of these compounds may never have been made.", "definition": "A binding energy is the energy that takes one electron out of that atom's core shell, with the other electrons relaxed and the nuclei held, as in the main line of an X-ray photoelectron spectrum (XPS). It counts from the vacuum level. A shift is this line less the other, so that a positive one is a higher binding energy. Its initial-state part is the change in the depth of the shell's Kohn–Sham level without a hole, and its final-state part is the rest, which is negative where the hole is better screened. Satellites, multiplets and vibrations are left out.", "method": "Plane-wave PAW DFT in VASP 6.6.1, in r²SCAN, HSE06, RPBE and PBEsol, all on that one structure, with a cutoff of 450 eV, real-space projectors, Gaussian smearing of 0.05 eV and a cube 16 Å wide, with the Coulomb kernel cut off. The PAW files are B, N_GW and H. Each energy is the difference of two self-consistent total energies, with and without the hole (ΔSCF). The hole is spherical and has no spin, and the rest of the core is frozen. The runs have no spin. The electron leaves the molecule. With a hole the bands' fillings are held, with few or no empty bands, so VASP's warnings of too few bands and of their order are expected. The energy is minimised until a step gains under 3 meV, or for at most 40 steps (twice, if those still gain over 30), in PBEsol from the ground state's orbitals, and then in each other functional from the last one's. That aims at the state which grows out of the ground state, though where the hole pulls an empty level down, electrons can drift into it. Charges are Bader's, from critic2, and count the hole's own. They're only a rough guide to a shift, since a hole makes its atom's basin swell, and the border between two atoms of one element moves easily.", "scale": "The calculation gives only differences, so each functional is made to match one measured line of each element, which no shift depends on: B 1s at 199.98 eV in BCl3 gas (as given by Beach, 1985); N 1s at 405.52 eV in NH3 gas (as given by Jana and Herbert, 2023).", "known_errors": "Our lab check was on free molecules. r²SCAN missed 90 measured shifts between two gases or two atoms of one by 0.14 eV on average, or 7% of their mean size (HSE06 by 0.16 eV, RPBE by 0.21 eV and PBEsol by 0.17 eV), and by 0.8 at most, and had the right sign in 86 of the 86 of 0.2 eV or more. That met our own marks. On the molecules by which we chose the PAW files, r²SCAN's shifts differed on average from those of all-electron PySCF, whose whole core relaxes, by 0.10 eV for B (3%; 5 molecules; 0.12 eV in the final-state part alone) and 0.04 eV for N (1%; 8 molecules; 0.02 eV in the final-state part alone). A line also depends on its structure: bonds 0.02 Å shorter moved one molecule's Hf 4f by 0.22 eV.", "second_code": "PySCF repeated the shifts on the same structures, also with a spherical hole that has no spin, but always in the line's own shell, and with the whole core relaxed. Its r²SCAN has all electrons, scalar relativity (X2C), and Dyall's triple-zeta basis, with its core functions on the hole's atom. That missed 84 of our check's measured shifts by 0.14 eV on average, or 7%, where VASP's r²SCAN missed them by 0.13. Its CCSD(T) correlates the valence of a Hartree–Fock state, in which our own script holds the hole as a fixed potential. It has no relativity, and def2-TZVP, which is uncontracted on the hole's atom. That missed 59 of our check's measured shifts by 0.07 eV on average, or 3%, where VASP's r²SCAN missed them by 0.10.", "lines": [{"line": "B 1s", "atom": "B1", "which_is": "B bonded to H and 2 N", "atoms_like_it_with_itself": 3, "bond_lengths_ang": {"H": [1.19], "N": [1.43, 1.43]}, "binding_energy_eV": {"r²SCAN": 196.15, "HSE06": 196.04, "RPBE": 196.3, "PBEsol": 196.29}, "shifts": [{"from": "free BCl3's B bonded to 3 Cl", "eV": {"r²SCAN": -3.83, "HSE06": -3.94, "RPBE": -3.68, "PBEsol": -3.69}, "initial-state_part_in_r²SCAN_eV": -4.22, "final-state_part_in_r²SCAN_eV": 0.39}], "that_shift_in_PySCF": {"eV": {"r²SCAN": -3.84, "CCSD(T)": -3.84}}, "in_r²SCAN": {"bader_charge_without_and_with_the_hole_e": [2.09, 1.02]}}, {"line": "N 1s", "atom": "N2", "which_is": "N bonded to H and 2 B", "atoms_like_it_with_itself": 3, "bond_lengths_ang": {"H": [1.01], "B": [1.43, 1.43]}, "binding_energy_eV": {"r²SCAN": 404.51, "HSE06": 404.54, "RPBE": 404.47, "PBEsol": 404.65}, "shifts": [{"from": "free NH3's N bonded to 3 H", "eV": {"r²SCAN": -1.01, "HSE06": -0.98, "RPBE": -1.05, "PBEsol": -0.87}, "initial-state_part_in_r²SCAN_eV": 0.21, "final-state_part_in_r²SCAN_eV": -1.22}], "that_shift_in_PySCF": {"eV": {"r²SCAN": -0.99, "CCSD(T)": -0.99}}, "in_r²SCAN": {"bader_charge_without_and_with_the_hole_e": [-1.91, -1.52]}}], "agreement_of_the_functionals": {"shifts_whose_sign_they_agree_on": 2, "shifts_whose_sign_they_disagree_on": 0, "their_mean_span": "0.22 eV, or 9% of the shifts' mean size"}, "structure": {"about": "In Å. The atoms with lines are numbered.", "atoms": ["B1 0.00 0.00 0.00", "N2 -0.19 1.09 0.90", "B -2.43 -0.55 0.28", "N -1.14 -0.80 -0.29", "B -1.44 1.40 1.50", "N -2.54 0.56 1.17", "H -3.37 -1.24 0.02", "H -1.04 -1.58 -0.92", "H 1.06 -0.23 -0.49", "H 0.61 1.68 1.11", "H -1.57 2.33 2.24", "H -3.44 0.76 1.58"]}, "run_times": ["a molecule's ground state and core hole in PySCF, in r²SCAN, 2 runs (12 atoms): 105 to 139 s each on 16 vCPUs (AMD EPYC, Intel Xeon).", "a molecule's ground state and core hole in PySCF, in CCSD(T), 2 runs (12 atoms): 697 to 826 s each on 16 vCPUs (Intel Xeon)."]}